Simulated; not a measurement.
{"formula": "C10H14FN5O5", "space_group": "P2_1", "property": "spin–orbit splittings at the band edges", "method": {"name": "r²SCAN with spin–orbit coupling", "program": "dft", "known_error": "In our tests on 11 semiconductors with no atom heavier than tellurium, r²SCAN's split-off energies were typically 5% under the measured ones (in Carrier and Wei, arXiv:cond-mat/0403409), while its gaps are usually too narrow, and its spin splittings have had only one test against measurement (Sakano et al., arXiv:1205.3005)."}, "notes": ["The bands, and so the gap, were made self-consistent with spin–orbit coupling, with no atom moved.", "Coordinates of k are in the reciprocal axes of the conventional cell.", "The remaining notes are on the crystal's structure and ground state.", "In a crystal of molecules, the gap in r²SCAN+rVV10 was typically 35 to 45% narrower than by G₀W₀ in our tests."], "structure": {"cell": {"a": 7.336, "b": 6.205, "c": 13.706, "beta": 103.7}, "sites": [["C", "2a", 0.0403, 0, 0.4096], ["C", "2a", 0.0672, 0.4715, 0.0775], ["C", "2a", 0.0667, 0.8592, 0.3221], ["C", "2a", 0.0873, 0.0298, 0.2452], ["C", "2a", 0.1271, 0.9679, 0.0738], ["C", "2a", 0.1617, 0.1973, 0.4026], ["C", "2a", 0.2497, 0.958, 0.927], ["C", "2a", 0.3569, 0.1934, 0.4717], ["C", "2a", 0.3911, 0.958, 0.1957], ["C", "2a", 0.4429, 0.9481, 0.1078], ["H", "2a", 0.0514, 0.5793, 0.7987], ["H", "2a", 0.0469, 0.2448, 0.7057], ["H", "2a", 0.0883, 0.9139, 0.481], ["H", "2a", 0.0883, 0.3439, 0.4164], ["H", "2a", 0.2257, 0.4433, 0.5918], ["H", "2a", 0.2597, 0.4498, 0.2093], ["H", "2a", 0.2732, 0.7972, 0.6647], ["H", "2a", 0.3544, 0.4665, 0.104], ["H", "2a", 0.3536, 0.9379, 0.7606], ["H", "2a", 0.3519, 0.1185, 0.6144], ["H", "2a", 0.4213, 0.0355, 0.4686], ["H", "2a", 0.4416, 0.3115, 0.443], ["H", "2a", 0.4215, 0.4364, 0.9092], ["H", "2a", 0.4731, 0.9583, 0.2719], ["O", "2a", 0.1484, 0.5666, 0.606], ["O", "2a", 0.1836, 0.2035, 0.3017], ["O", "2a", 0.3517, 0.2486, 0.5713], ["O", "2a", 0.3524, 0.9214, 0.689], ["O", "2a", 0.3898, 0.9519, 0.8911], ["N", "2a", 0.0488, 0.4758, 0.9765], ["N", "2a", 0.0729, 0.968, 0.8741], ["N", "2a", 0.1956, 0.9693, 0.1746], ["N", "2a", 0.2415, 0.4714, 0.1345], ["N", "2a", 0.2784, 0.954, 0.0323], ["F", "2a", 0.2337, 0.7434, 0.352]], "relaxed_in": "r²SCAN+rVV10", "starting_structure": "a measured one from the Crystallography Open Database"}, "values": {"r²SCAN_gap_without_the_coupling_eV": 4.05, "r²SCAN_gap_with_the_coupling_eV": 4.05, "valence_top_at": "zone-boundary point k = (0.5, 0, −0.5)", "conduction_bottom_at": "zone-boundary point k = (0.5, 0, −0.5)", "valence_spin_splitting_meV": 0, "valence_spin_splitting_coefficient_α_eV_Å": "under 0.05", "conduction_spin_splitting_meV": 0, "conduction_spin_splitting_coefficient_α_eV_Å": "under 0.05"}, "ground_state": {"method": "r²SCAN+rVV10", "program": "dft", "energy_above_hull_meV_per_atom": 219, "magnetic_order": "none"}, "notes_on_the_results": {"notes": ["Without the coupling, the conduction edge at the zone-boundary point k = (0.5, 0, −0.5) has three levels within 268 meV. With it, the second pair of levels there lies 145 meV higher than the first, and the third 268 meV higher. The closest fit to one threefold level has a split-off energy of under 1 meV. That doesn't count as a value, since unrelated levels can fit so small an energy by chance.", "Without the coupling, the valence edge isn't a threefold level that lies clear of the other bands, so it gets no split-off energy.", "Spins at the valence edge: the band's two branches lie within 1 meV of each other. Near the zone-boundary point k = (0.5, 0, −0.5) they have no splitting that is linear in k, or one with a coefficient under 0.05 eV Å.", "Spins at the conduction edge: the band's two branches lie within 1 meV of each other. Near the zone-boundary point k = (0.5, 0, −0.5) they have no splitting that is linear in k, or one with a coefficient under 0.05 eV Å."]}, "run_times": {"this_property": ["r²SCAN single point, 2 runs (70 atoms): 14 s (18 k-points) and 16 s (60 k-points) on 16 vCPUs.", "r²SCAN single point with band energies, 2 runs (70 atoms, 18 k-points): 31 s (bands at 31 k-points) and 50 s (bands at 89 k-points) on 16 vCPUs (Intel Xeon).", "r²SCAN+SOC single point with band energies (70 atoms, 18 k-points, with a search for the band edges over many further k-points): 3.5 min on 16 vCPUs (Intel Xeon).", "Together these used 85 vCPU-minutes."]}}